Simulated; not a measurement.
{"formula": "Cu6OF11", "space_group": "P1", "property": "effective masses", "method": {"name": "r²SCAN without spin–orbit coupling or phonons, as the bare bands' conductivity masses, averaged over each edge's carriers at 300 K", "program": "The DFT code and BoltzTraP2 26.3.1"}, "notes": ["A carrier's mass is the harmonic mean over directions.", "The distance to the next band is the least at one k-point, among the states within 0.1 eV of the edge.", "A density-of-states mass is that of one band with both spins which would hold as many carriers.", "The moments are held in their order, which a real crystal may have lost at 300 K. Another order, even of nearly the same energy, can halve or double a heavy mass.", "Values are capped at 50 mₑ. A heavier mass is only rough, and the interpolation's noise can make it far too light.", "The calculated cell is nearly 3 copies of a smaller one. That folds the bands, so the next band can be the same one, brought from another wavevector.", "The remaining notes are on the crystal's structure and ground state.", "r²SCAN can choose the wrong magnetic order, or give one to a crystal that really has none."], "caution": "Some of these results are doubtful; see the notes after them.", "values": {"electron_mass_mₑ": 6.4, "electron_masses_by_direction_mₑ": {"at 20° from [1−11]": 3.9, "at 37° from [11−1]": 7.1, "at 20° from [1−1−1]": 14}, "electron_density_of_states_mass_mₑ": 4.6, "effective_density_of_conduction_states_at_300_K_per_cm3": 2.4e+20, "distance_to_the_next_conduction_band_of_its_spin_eV": 0.27, "distance_to_the_conduction_bottom_of_the_other_spin_eV": 0.69, "hole_mass_mₑ": 13, "hole_masses_by_direction_mₑ": {"at 4° from a": 5.5, "at 14° from the normal to the ac plane": 38, "at 15° from c": "over 50"}, "hole_density_of_states_mass_mₑ": 8.4, "effective_density_of_valence_states_at_300_K_per_cm3": 6.1e+20, "distance_to_the_next_valence_band_of_its_spin_eV": 0.02, "distance_to_the_valence_top_of_the_other_spin_eV": 0.06}, "structure": {"cell": {"a": 3.218, "b": 6.539, "c": 10.141, "alpha": 71.06, "beta": 84.96, "gamma": 84.87}, "sites": [["Cu", "1a", 0, 0, 0], ["Cu", "1a", 0.02, 0.3378, 0.329], ["Cu", "1a", 0.0201, 0.6614, 0.6825], ["Cu", "1a", 0.4889, 0.5051, 0.9881], ["Cu", "1a", 0.5131, 0.1687, 0.6657], ["Cu", "1a", 0.5297, 0.8339, 0.3385], ["O", "1a", 0.5074, 0.6123, 0.7985], ["F", "1a", 0.0341, 0.7054, 0.0031], ["F", "1a", 0.0576, 0.3751, 0.6683], ["F", "1a", 0.0697, 0.039, 0.3405], ["F", "1a", 0.4604, 0.0615, 0.864], ["F", "1a", 0.4696, 0.3986, 0.1882], ["F", "1a", 0.5162, 0.7308, 0.5372], ["F", "1a", 0.5484, 0.9385, 0.1396], ["F", "1a", 0.5635, 0.2774, 0.4672], ["F", "1a", 0.9469, 0.2978, 0.9908], ["F", "1a", 0.9736, 0.9658, 0.6632], ["F", "1a", 0.9863, 0.6307, 0.3294]], "relaxed_in": "r²SCAN", "starting_structure": "a calculated one from the Materials Project"}, "ground_state": {"method": "r²SCAN", "program": "dft", "energy_above_hull_meV_per_atom": 40, "magnetic_order": "ferrimagnetic", "kind_of_order_is_decided_in_this_method": false}, "notes_on_the_results": {"notes": ["Holes: 5.46 mₑ at 4° from a, 38.4 at 14° from the normal to the ac plane and 54 at 15° from c, with a harmonic mean of 13.2. Their density-of-states mass, that of one band with both spins which would hold as many carriers as all their valleys do, is 8.42 mₑ. At the edge's own wavevector, the next band of its spin lies 0.12 eV lower. Among the states within 0.1 eV of the edge, that vertical distance falls to about 0.02 eV. The other spin's edge lies about 0.06 eV lower.", "The gap of these bands, 0.40 eV, is well under HSE06's, 1.68, but HSE06 can overstate the gaps of such compounds, so either may be the nearer.", "The real crystal may be a metal, without these band edges.", "The remaining notes are on the crystal's structure and ground state.", "The magnetic order is undecided, since the lowest states are too close to rank with confidence.", "Without a U, the gap in r²SCAN of a compound with moments on an open d shell can be several times too narrow."], "on_the_method": {"known_error": "We have no test on magnets or on bands as narrow as its electrons' and holes', whose masses depend strongly on the functional, and whose real carriers often hop as small polarons."}}, "run_times": {"this_property": ["r²SCAN single point with band energies, 6 runs (18 atoms, 216 k-points, spin-polarised): from 43 s (bands at 1 k-point) to 91 s (bands at 320 k-points) on 16 vCPUs (AMD EPYC), summing to 7.3 min.", "BoltzTraP2, band interpolation and Boltzmann transport (18 atoms, 10 bands, 399 irreducible k-points): 15 s on 4 vCPUs (AMD EPYC).", "Together these used 2.0 vCPU-hours."]}}